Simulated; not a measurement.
{"material": "amorphous SiO₂/largely crystalline HfO₂ with an oxide layer of 75% Ba and 25% Y", "family": "dipole layers between amorphous silica and largely crystalline hafnia", "design": {"dopant": "Ba", "codopant": "Y", "share": 25}, "added_cations_1e14_per_cm2": {"Ba": 5.44, "Y": 1.81}, "method": "Learned potentials made this structure. NEP89 quenched the two films, and PET-MAD relaxed them, and then, with every mass set to 25 u, melted the middle of the stack at 5000 K, held it at 3200 K for 4.5 ps, cooled it to 1400 K in 9 ps and then to 100 K, and relaxed it. r²SCAN at 500 eV (PAW, Γ point, dipole correction) then relaxed it for up to 12 steps, towards 0.12 eV/Å. Atoms tagged 0 stayed where the potentials put them, and those tagged 2 moved as one body. The undoped stacks' and crystalline oxides' values were calculated beforehand in the DFT code, with the same PAW files. A threshold shift is the vacuum step of a blank, which is the same stack with a layer of HfO₂, less this stack's.", "check_against_measurements": "This method missed its check: for six elements, differences between mean shifts were 0.32 V off, where 0.25 was allowed and predicting no change gives 0.44. That supports a large change's direction, and not its size. The other quantities are unchecked. No measured shift was compared for Ba. Measured with Y alone, in other stacks: −0.14 V for 0.1 nm of its oxide, and −0.22 V for 0.7 nm (Zheng et al., IEEE Transactions on Electron Devices, 2022).", "limits": "There is no silicon channel, gate metal or fixed charge, and the layer was put at the interface by hand. The potentials have no explicit long-range electrostatics. PET-MAD's energies favour large dipoles more than r²SCAN's do, so it probably exaggerates differences between layers. The slab's free faces can set its gap. The melt's height is fixed by an assumed volume for each oxide, which the added thickness mostly repeats.", "note": "This is one small glass. Its step scatters from glass to glass by 0.6 to 1.2 V, depending on the layer, so only the mean of many is a prediction. A state's shares are as the DFT code divides it among the atoms, and another division would give other shares.", "zero_of_the_shifts": "The blank only adds HfO₂ to HfO₂, which should shift nothing, yet its vacuum step lies 0.26 ± 0.05 V from that of the stack with no layer, for an unknown cause. So the zero of these shifts is unsure by about that much, and those from the blank were mostly more negative than the measured ones.", "threshold_shift_of_all_cells_V": {"mean": -1.22, "standard_error": 0.086, "cells": 128, "mean_from_the_stack_with_no_layer": -0.955}, "r2SCAN": {"vacuum_step_hafnia_less_silica_eV": 0.066, "slab_gap_eV": 3.422, "highest_filled_state_shares": {"O": 0.95, "Si": 0.0, "Hf": 0.04, "Ba": 0.0, "Y": 0.01}, "lowest_empty_state_shares": {"O": 0.66, "Si": 0.26, "Hf": 0.01, "Ba": 0.06, "Y": 0.0}, "threshold_shift_V": -1.674, "largest_force_left_eV_per_angstrom": 2.237, "dopants": {"Ba": {"effective_coordination_number": 5.36, "oxygen_bond_angstrom": 2.638, "share_of_its_oxygens_on_Si": 0.38, "share_of_its_oxygens_on_Hf": 0.69}, "Y": {"effective_coordination_number": 6.33, "oxygen_bond_angstrom": 2.253, "share_of_its_oxygens_on_Si": 0.08, "share_of_its_oxygens_on_Hf": 1.0}}, "Si_O_Si_bridges": 45, "oxygens_on_one_Si": 6, "O_O_bonds": 0}, "structure_from_the_learned_potentials": {"cell_angstrom": [10.5, 10.5, 29.0], "elements": "O O O Si O Si O Si O O O Si Si O Si O Si O O Si O O O Si Si O O O Si Si O Si O Si O Si O Si O Si O O Si O Si O O O O Si O O O O O O O O O O Si O Si O Si O O O O O Si O Hf Hf O Hf O O O O O O Hf O Hf Hf O Hf O Hf O O O O O Hf Hf Hf O O Hf O Hf O O O O Hf Hf O O O Hf O O O Hf O O Hf O O O Hf O O O O O O Hf O Hf O O O Hf O O Hf O O Hf O Ba Ba Ba O Y O Ba Ba O Y O Ba O O O O O", "tags": "11101001101000111110100100000011100101010110010010110101001111001000111022211212212212111122111211121212112121212212112221222121211121221212122111111111111111111", "positions_angstrom": [[2.57, 5.907, 9.746], [3.851, 1.914, 11.52], [4.72, 0.302, 9.655], [3.048, 6.274, 8.237], [3.447, 4.468, 11.804], [3.704, 4.766, 5.772], [3.866, 1.414, 7.282], [3.535, 0.51, 10.731], [0.857, 9.267, 12.08], [5.513, 8.206, 5.157], [5.683, 5.736, 9.543], [8.765, 9.824, 6.09], [5.03, 0.634, 8.099], [2.208, 0.648, 5.333], [2.255, 9.081, 12.905], [7.258, 6.016, 11.611], [5.668, 7.258, 8.814], [9.184, 8.009, 11.419], [8.488, 1.691, 9.67], [8.962, 6.721, 6.281], [0.624, 3.809, 13.801], [8.94, 5.704, 7.56], [10.147, 10.12, 5.245], [2.298, 4.628, 10.664], [7.987, 1.631, 8.076], [7.657, 6.452, 5.31], [0.04, 3.918, 8.718], [5.44, 9.821, 7.207], [5.764, 9.775, 5.6], [8.961, 4.293, 8.357], [3.399, 9.944, 11.978], [8.453, 6.871, 12.393], [0.753, 1.534, 8.236], [3.611, 1.467, 5.682], [2.461, 5.691, 5.169], [10.277, 4.25, 12.534], [8.666, 0.412, 7.279], [9.338, 1.772, 11.047], [1.766, 6.825, 7.416], [0.998, 0.015, 8.777], [6.324, 6.992, 7.354], [8.052, 4.449, 9.684], [4.616, 3.309, 12.064], [6.371, 1.542, 8.149], [6.106, 6.777, 5.749], [9.199, 0.271, 11.762], [8.414, 3.063, 7.427], [5.112, 5.533, 5.346], [2.246, 0.212, 9.799], [1.471, 6.856, 5.806], [6.205, 8.272, 9.882], [10.365, 9.731, 9.657], [4.819, 0.511, 5.005], [0.819, 4.7, 11.34], [8.879, 8.308, 6.686], [5.939, 3.71, 11.17], [3.632, 4.993, 7.392], [3.628, 3.132, 5.359], [2.801, 7.59, 13.023], [0.4, 2.005, 10.691], [10.02, 9.388, 11.207], [9.453, 5.648, 12.87], [1.202, 9.896, 5.752], [1.726, 8.403, 5.272], [6.734, 4.958, 10.472], [1.096, 9.805, 7.356], [4.09, 7.516, 8.435], [7.354, 10.024, 5.273], [9.136, 3.058, 12.077], [2.349, 3.322, 9.674], [0.907, 2.715, 9.301], [10.402, 6.494, 5.539], [4.131, 9.414, 23.561], [9.388, 9.409, 23.573], [5.278, 0.661, 23.995], [2.441, 9.332, 19.514], [1.881, 4.121, 20.376], [0.352, 2.409, 22.176], [2.916, 10.157, 17.523], [5.604, 5.913, 22.176], [5.274, 4.164, 23.99], [6.792, 7.621, 20.328], [4.127, 5.91, 23.56], [8.134, 2.409, 21.99], [4.706, 10.482, 16.52], [1.469, 0.661, 22.458], [4.519, 5.502, 16.17], [8.609, 7.819, 17.334], [3.804, 1.888, 16.487], [4.179, 3.842, 17.256], [0.355, 9.411, 22.178], [8.129, 5.913, 21.989], [8.07, 9.407, 18.605], [4.274, 8.432, 19.289], [6.4, 0.589, 20.4], [1.464, 7.66, 22.454], [7.725, 5.819, 19.674], [3.802, 4.304, 20.412], [4.142, 2.792, 19.151], [2.838, 0.666, 23.934], [9.403, 1.02, 17.208], [0.031, 7.655, 23.988], [9.623, 2.457, 20.141], [5.274, 7.661, 23.992], [7.242, 6.304, 17.723], [6.348, 4.165, 20.274], [8.092, 0.661, 23.952], [2.076, 1.658, 17.969], [4.128, 2.41, 23.563], [9.952, 0.631, 20.632], [2.877, 5.907, 21.971], [2.184, 3.671, 17.246], [1.465, 4.159, 22.456], [2.883, 9.422, 21.973], [0.85, 0.977, 16.438], [5.609, 9.414, 22.181], [6.282, 2.272, 19.131], [0.592, 9.441, 18.477], [2.834, 4.162, 23.929], [9.386, 2.407, 23.573], [0.349, 5.908, 22.173], [2.689, 7.495, 16.916], [8.089, 7.662, 23.946], [6.719, 4.162, 22.472], [0.031, 4.158, 23.99], [5.818, 0.588, 18.018], [2.881, 2.409, 21.972], [2.22, 0.743, 19.879], [2.835, 7.663, 23.924], [8.221, 1.927, 18.78], [6.178, 9.38, 19.314], [9.175, 4.465, 19.825], [9.383, 5.907, 23.572], [5.358, 10.354, 14.724], [8.088, 4.16, 23.946], [8.138, 9.419, 21.99], [4.457, 7.084, 17.558], [0.035, 0.658, 23.993], [4.009, 5.448, 18.82], [6.723, 0.662, 22.475], [5.683, 8.645, 17.159], [5.608, 2.411, 22.182], [6.718, 7.662, 22.473], [9.252, 7.114, 19.114], [7.148, 4.026, 15.218], [0.852, 5.705, 18.648], [2.086, 5.87, 14.797], [9.222, 9.659, 16.288], [9.706, 9.084, 20.178], [4.915, 3.235, 13.616], [5.32, 7.953, 12.167], [2.383, 1.862, 14.261], [1.343, 7.859, 20.384], [1.068, 9.141, 16.385], [10.269, 7.175, 16.473], [7.804, 10.335, 14.245], [7.71, 7.667, 13.553], [6.129, 3.309, 17.402], [2.026, 9.762, 14.35], [0.203, 2.26, 18.484], [8.497, 1.906, 15.794]]}, "structure_after_r2SCAN": {"cell_angstrom": [10.5, 10.5, 29.0], "elements": "O O O Si O Si O Si O O O Si Si O Si O Si O O Si O O O Si Si O O O Si Si O Si O Si O Si O Si O Si O O Si O Si O O O O Si O O O O O O O O O O Si O Si O Si O O O O O Si O Hf Hf O Hf O O O O O O Hf O Hf Hf O Hf O Hf O O O O O Hf Hf Hf O O Hf O Hf O O O O Hf Hf O O O Hf O O O Hf O O Hf O O O Hf O O O O O O Hf O Hf O O O Hf O O Hf O O Hf O Ba Ba Ba O Y O Ba Ba O Y O Ba O O O O O", "tags": "11101001101000111110100100000011100101010110010010110101001111001000111022211212212212111122111211121212112121212212112221222121211121221212122111111111111111111", "positions_angstrom": [[2.559, 5.851, 9.716], [3.913, 1.855, 11.529], [4.777, 0.276, 9.629], [3.048, 6.274, 8.237], [3.46, 4.41, 11.764], [3.704, 4.766, 5.772], [3.866, 1.414, 7.282], [3.589, 0.499, 10.665], [0.846, 9.446, 12.208], [5.513, 8.206, 5.157], [5.665, 5.706, 9.584], [8.765, 9.824, 6.09], [5.03, 0.634, 8.099], [2.208, 0.648, 5.333], [2.36, 8.922, 12.621], [7.301, 6.061, 11.621], [5.673, 7.237, 8.831], [9.05, 8.208, 11.704], [8.471, 1.654, 9.631], [8.962, 6.721, 6.281], [0.172, 3.662, 13.756], [8.94, 5.704, 7.56], [10.147, 10.12, 5.245], [2.341, 4.552, 10.607], [7.987, 1.631, 8.076], [7.657, 6.452, 5.31], [0.04, 3.918, 8.718], [5.44, 9.821, 7.207], [5.764, 9.775, 5.6], [8.961, 4.293, 8.357], [3.412, 9.771, 11.688], [8.475, 6.839, 12.499], [0.624, 1.499, 8.252], [3.611, 1.467, 5.682], [2.461, 5.691, 5.169], [10.176, 4.202, 12.367], [8.666, 0.412, 7.279], [9.305, 1.801, 10.978], [1.766, 6.825, 7.416], [1.0, -0.001, 8.784], [6.324, 6.992, 7.354], [8.012, 4.443, 9.663], [4.586, 3.257, 12.167], [6.371, 1.542, 8.149], [6.106, 6.777, 5.749], [9.225, 0.348, 11.719], [8.414, 3.063, 7.427], [5.112, 5.533, 5.346], [2.28, 0.34, 9.715], [1.471, 6.856, 5.806], [6.239, 8.238, 9.885], [10.447, 9.652, 9.719], [4.819, 0.511, 5.005], [0.9, 4.557, 11.343], [8.879, 8.308, 6.686], [5.968, 3.751, 11.366], [3.632, 4.993, 7.392], [3.628, 3.132, 5.359], [2.618, 7.381, 12.457], [0.385, 2.022, 10.698], [10.027, 9.453, 11.283], [9.592, 5.691, 12.582], [1.202, 9.896, 5.752], [1.726, 8.403, 5.272], [6.738, 4.96, 10.531], [1.096, 9.805, 7.356], [4.09, 7.516, 8.435], [7.354, 10.024, 5.273], [8.976, 3.136, 11.855], [2.366, 3.254, 9.608], [0.894, 2.691, 9.279], [10.402, 6.494, 5.539], [4.199, 8.907, 22.501], [9.456, 8.902, 22.513], [5.346, 0.154, 22.935], [2.509, 8.833, 18.693], [1.963, 3.575, 19.314], [0.42, 1.902, 21.117], [3.008, 9.8, 16.918], [5.672, 5.406, 21.116], [5.342, 3.657, 22.93], [6.913, 7.178, 19.235], [4.195, 5.404, 22.5], [8.202, 1.903, 20.93], [4.505, 9.985, 15.443], [1.537, 0.154, 21.399], [4.427, 5.307, 15.13], [8.657, 7.336, 16.049], [3.759, 1.321, 15.418], [4.3, 3.351, 15.779], [0.423, 8.904, 21.118], [8.197, 5.406, 20.93], [8.115, 8.942, 17.414], [4.366, 7.946, 18.438], [6.394, 0.086, 19.305], [1.532, 7.153, 21.395], [7.758, 5.38, 18.543], [3.915, 3.743, 19.273], [4.073, 2.225, 17.958], [2.906, 0.159, 22.874], [9.573, 0.358, 16.689], [0.099, 7.149, 22.928], [9.628, 2.041, 19.22], [5.342, 7.155, 22.932], [7.314, 5.707, 16.58], [6.261, 3.627, 19.218], [8.16, 0.155, 22.892], [2.247, 1.283, 17.279], [4.197, 1.904, 22.503], [9.614, 0.094, 19.238], [2.945, 5.401, 20.912], [2.29, 3.256, 16.064], [1.533, 3.652, 21.396], [2.951, 8.915, 20.913], [0.957, 0.453, 15.801], [5.677, 8.907, 21.122], [6.259, 1.752, 18.028], [0.603, 9.005, 17.662], [2.902, 3.656, 22.869], [9.454, 1.9, 22.513], [0.417, 5.401, 21.113], [2.632, 7.089, 16.293], [8.157, 7.155, 22.886], [6.787, 3.655, 21.412], [0.099, 3.651, 22.931], [5.832, 0.121, 16.838], [2.95, 1.902, 20.912], [2.066, 0.234, 19.183], [2.903, 7.156, 22.864], [8.208, 1.652, 17.805], [6.212, 8.921, 18.159], [9.161, 4.011, 18.765], [9.451, 5.4, 22.512], [5.411, 9.659, 13.728], [8.156, 3.654, 22.886], [8.206, 8.912, 20.93], [4.444, 6.599, 16.702], [0.103, 0.152, 22.933], [4.112, 4.86, 17.719], [6.792, 0.156, 21.416], [5.605, 8.166, 16.171], [5.676, 1.905, 21.122], [6.787, 7.156, 21.413], [9.249, 6.612, 17.932], [7.983, 3.726, 14.932], [0.878, 5.167, 17.696], [2.005, 5.545, 14.207], [9.491, 9.161, 15.35], [9.638, 8.452, 19.149], [4.721, 3.212, 13.755], [5.239, 7.677, 12.203], [1.687, 1.568, 13.805], [1.394, 7.278, 19.354], [1.151, 8.68, 15.681], [10.399, 6.667, 15.458], [7.762, 10.129, 13.817], [7.862, 7.213, 13.952], [6.16, 2.897, 16.377], [2.569, 9.409, 14.127], [0.345, 1.916, 17.65], [8.801, 1.354, 15.222]]}, "run_times": ["melt and quench of 2 cells with the learned potential PET-MAD, 64 runs (161 atoms): 1,936 to 6,638 s each on 4 vCPUs (AMD EPYC, Intel Xeon).", "r²SCAN relaxation, 128 runs (161 atoms): 107 to 960 s each on 16 vCPUs (AMD EPYC, Intel Xeon).", "HSE06 single point, 4 runs (161 atoms): 423 to 945 s each on 16 vCPUs (AMD EPYC, Intel Xeon)."]}